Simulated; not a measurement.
{"formula": "Ni2(OH)3Cl", "space_group": "R-3m", "property": "magnetic ground state among collinear orders", "method": {"name": "r²SCAN+U (U = 2.4 eV on Ni)", "program": "dft", "known_error": "On oxides and halides with a U in our tests, it told rightly whether a magnet has a net moment or is an antiferromagnet in 158 of 184, missed measured ordered moments by 0.3 μB on average, and gave an order to 10 of 11 that really have none. Its competing phases and elements may have used any of our builds. Put on one zero, their energies agreed within 0.13 meV per atom in nine of ten, but about one magnetic run in fifty ended in another state."}, "notes": ["The moments are spins alone, and a site's is that within a sphere whose radius is about 0.4 of its atom's shortest bond.", "A label such as Ni1 counts that element's sites, in the structure's order.", "In our tests on oxides of divalent Mn or Ni, the gap in r²SCAN with a U was mostly too narrow, by up to 1.8 eV."], "caution": "Some of these results are doubtful; see the notes after them.", "values": {"magnetic_order": "ferromagnetic", "kind_of_order_is_decided_in_this_method": false, "net_moment_μB_per_formula_unit": 4.0, "magnetisation_T": 0.49, "site_moments_μB": {"Ni1": 1.71, "Ni2": 1.7, "O": 0.05, "Cl": 0.09}, "list_of_orders": [{"order": "spins opposed in 1/6 of the Ni1–Ni2 pairs at 3.09 Å, 1/3 of the Ni2–Ni2 pairs at 3.36 Å and 1/3 at 5.19 Å", "energy_meV_per_magnetic_atom": -0.1}, {"order": "parallel spins", "energy_meV_per_magnetic_atom": 0}, {"order": "spins opposed in 1/3 of the Ni1–Ni2 pairs at 3.09 Å, 2/3 of the Ni2–Ni2 pairs at 3.36 Å and 1/3 at 5.19 Å", "energy_meV_per_magnetic_atom": 0.1}, {"order": "spins opposed in all of the Ni1–Ni2 pairs at 3.09 Å, none of the Ni2–Ni2 pairs at 3.36 Å and none at 5.19 Å", "energy_meV_per_magnetic_atom": 4.7}]}, "structure": {"cell": {"a": 6.728, "c": 14.433}, "sites": [["Ni", "3a", 0, 0, 0], ["Ni", "9d", 0.5, 0, 0.5], ["O", "18h", 0.1312, 0.8688, 0.0972], ["H", "18h", 0.1274, 0.8726, 0.5978], ["Cl", "6c", 0, 0, 0.2787]], "relaxed_in": "r²SCAN+U (U = 2.4 eV on Ni)", "starting_structure": "a guess, made by putting other elements into another crystal's structure, and relaxing or resizing it with learned potentials"}, "ground_state": {"method": "r²SCAN+U", "program": "dft", "energy_above_hull_meV_per_atom": 0}, "notes_on_the_results": {"notes": ["By their coarse meshes of k-points, the list's energies can be several meV off.", "The magnetic order is undecided, since the lowest states are too close to rank with confidence. One of them has opposed spins and no net moment, and the values are for another.", "No state is clearly lower than this one, of those found from 11 collinear starts. The list's distances and energies, per Ni, are from rougher runs with fewer k-points, on the structure relaxed from parallel spins. With the full k-points, and relaxed only where that promised a gain, the best other state lies 0.1 meV per Ni lower. That is so slight that parallel spins are shown by convention. The gap depends on the order: in r²SCAN+U and on the same k-points, another state, with opposed spins and no net moment, has a gap that is 0.19 eV wider. In the rougher runs, an opposed order at +1.6 meV per Ni has a gap in r²SCAN+U that is 0.33 eV wider than parallel spins'. The list leaves out further states, from +0.4 up."]}}